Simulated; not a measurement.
{"formula": "BaGe2O5", "space_group": "Cmce", "property": "Seebeck coefficient against doping and temperature", "of": {"carriers": "electrons"}, "method": {"name": "Boltzmann equation at a constant relaxation time, on HSE06's bands with spin–orbit coupling, as our own script fitted them to its levels and r²SCAN's", "program": "The DFT code and BoltzTraP2 26.3.1", "known_error": "In our only tests with gaps over 1 eV in r²SCAN, on three oxides and TiCoSb, whose gaps reach 2.2 eV, it fell short of all 14 measured coefficients, typically by a third. Our checks add no k-points between the lines that a note describes, so a value can occasionally be off by several times what they show, above all where many bands cross near an edge, as in a supercell."}, "notes": ["Each mass is that of one parabolic band with as many electrons and the same conductivity or Seebeck coefficient.", "The values without an axis are for grains of all orientations side by side.", "While one sign of carrier conducts, the coefficient depends on how the relaxation time changes with energy, and not on its length. The second set of values has scattering in proportion to the density of states, which in doped crystals missed measurements by more, nearly always falling short, and sometimes had the wrong sign.", "The highest power factor is sought among the dopings of 10¹⁷ to 10²¹ per cm³ that give the coefficient the carriers' own sign, and leave the Fermi level within 0.5 eV of the gap.", "Doping only moves the Fermi level in the static crystal's bands, which is crude at 10²¹ per cm³. Phonon drag and polarons are left out, and whether the crystal can be so doped or so heated isn't calculated.", "The remaining notes are on the crystal's structure and ground state.", "The measured crystal that matches it was made under high pressure, and may be only metastable at normal pressure.", "The gap in r²SCAN is typically 20 to 30% too narrow, by our tests."], "structure": {"cell": {"a": 5.546, "b": 9.874, "c": 14.359}, "sites": [["Ba", "8f", 0, 0.1629, 0.0806], ["Ge", "8f", 0, -0.0041, 0.359], ["Ge", "8f", 0, 0.1721, 0.8176], ["O", "8e", 0.25, 0.2536, 0.25], ["O", "8f", 0, -0.0055, 0.2386], ["O", "8f", 0, 0.1676, 0.3989], ["O", "16g", 0.2437, 0.0903, 0.9063]], "relaxed_in": "r²SCAN", "starting_structure": "a measured one from the Crystallography Open Database"}, "values": {"net_doping_per_cm3": [1e+18, 1e+19, 1e+20, 1e+21], "seebeck_coefficient_microvolt_per_K": {"300 K": [-350, -166, -48, null], "600 K": [-441, -248, -91, null], "900 K": [-495, -300, -126, null]}, "seebeck_coefficient_with_scattering_by_density_of_states_microvolt_per_K": {"300 K": [-305, -128, null, null], "600 K": [-393, -202, -59, null], "900 K": [-445, -251, -86, null]}, "seebeck_coefficient_by_axis_microvolt_per_K": {"a": {"300 K": [-351, -166, -48, null], "600 K": [-441, -248, -91, null], "900 K": [-496, -300, -128, null]}, "b": {"300 K": [-350, -166, -48, null], "600 K": [-441, -248, -91, null], "900 K": [-496, -300, -127, null]}, "c": {"300 K": [-350, -166, null, null], "600 K": [-440, -247, -90, null], "900 K": [-493, -297, -122, null]}}, "conductivity_over_relaxation_time_1e18_per_ohm_m_s": {"300 K": [0.087, 0.86, 8.0, null], "600 K": [0.084, 0.84, 8.0, null], "900 K": [0.082, 0.82, 7.8, null]}, "conductivity_over_relaxation_time_by_axis_1e18_per_ohm_m_s": {"a": {"300 K": [0.097, 0.96, 9.0, null], "600 K": [0.095, 0.94, 8.9, null], "900 K": [0.092, 0.92, 8.8, null]}, "b": {"300 K": [0.1, 1.0, 9.6, null], "600 K": [0.1, 0.99, 9.5, null], "900 K": [0.097, 0.97, 9.3, null]}, "c": {"300 K": [0.06, 0.6, 5.5, null], "600 K": [0.058, 0.58, 5.5, null], "900 K": [0.056, 0.56, 5.3, null]}}, "fermi_level_above_the_conduction_band_bottom_eV": {"300 K": [-0.04, 0.04, 0.23, null], "600 K": [-0.13, 0.0, 0.22, null], "900 K": [-0.25, -0.06, 0.2, null]}, "conductivity_mass_in_electron_masses": {"300 K": [0.32, 0.33, 0.35, null], "600 K": [0.33, 0.34, 0.35, null], "900 K": [0.34, 0.35, 0.36, null]}, "seebeck_mass_in_electron_masses": {"300 K": [0.33, 0.33, 0.35, null], "600 K": [0.33, 0.33, 0.35, null], "900 K": [0.34, 0.34, 0.35, null]}, "highest_power_factor_over_relaxation_time_1e10_W_per_m_K2_s": {"300 K": 2.4, "600 K": 6.9, "900 K": 13}, "doping_at_that_power_factor_per_cm3": {"300 K": 2e+19, "600 K": 5e+19, "900 K": 9e+19}, "seebeck_coefficient_at_that_power_factor_microvolt_per_K": {"300 K": -129, "600 K": -127, "900 K": -134}, "gap_of_these_bands_eV": 3.91}, "ground_state": {"method": "r²SCAN", "program": "dft", "energy_above_hull_meV_per_atom": 29, "magnetic_order": "none"}, "notes_on_the_results": {"notes": ["The bands are r²SCAN's, corrected by a fit to HSE06's own levels at 36 k-points. Near the edges the fit misses a point that is left out of it by about 3 meV, on average.", "The bands have a gap of 3.91 eV, against a gap of 2.77 eV in r²SCAN with spin–orbit coupling.", "The sums count the calculated bands' states within 1.2 eV of the band edges, with BoltzTraP2's limit on the Fermi function's argument (fd._FD_XMAX) set to 60. For the second set, our script finds the mean squared velocity at each energy in bins of 0.005 meV, on up to eight randomly shifted k-meshes.", "BoltzTraP2 interpolated the bands from 161 k-points that symmetry leaves distinct, and misses further points near the edges by about 2 meV. The crystal's lattice planes lie up to 14.4 Å apart, so each k-point near a band edge was put on a line of 12 across the zone, at right angles to those planes. As a check, the sums were repeated with lines of half as many, and with a Fourier series that is smoother from one line to the next, each time with other random shifts. That changes the given tables of Seebeck coefficients and conductivities by 5% or less, with a coefficient's size taken as at least 86 μV/K and at most 500. Any that it changes by over 5%, or doesn't give, is null, as is an axis's coefficient wherever its conductivity is. So is any mass or power factor that rests on one, or itself changes by over 10%, or whose best doping isn't settled.", "A Seebeck coefficient is also null where the Fermi level would lie over 0.5 eV beyond the gap, which wasn't calculated."]}, "run_times": {"this_property": ["r²SCAN+SOC single point with band energies, 6 runs (32 atoms, 32 k-points): from 29 s (bands at 6 k-points) to 2.0 min (bands at 48 k-points) on 16 vCPUs, summing to 6.3 min.", "Gaussian-process model of a hybrid's correction to the bands, 3 runs: 1 to 2 s each on 4 vCPUs (Intel Xeon), summing to 4 s.", "HSE06+SOC single point with band energies, 5 runs (32 atoms, 12 k-points, bands at 6 k-points, light settings): 2.4 to 2.8 min each on 32 vCPUs (AMD EPYC), summing to 13 min.", "BoltzTraP2, band interpolation and Boltzmann transport, 3 runs (32 atoms, 16 bands): from 15 s to 19 s (both of those: 161 irreducible k-points) on 4 vCPUs (AMD EPYC), summing to 52 s.", "Together these used 8.6 vCPU-hours."]}}